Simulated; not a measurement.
{"film": "organosilicate glass (SiCOH) with one methyl group to each Si", "guest": "Cr", "method": "Plane-wave PAW DFT in our DFT code, at Γ, in fixed periodic cells with one added atom of the guest. Many starts were proposed by a learned potential, and r²SCAN found every structure here, with a cutoff of 330 eV, coarse grids and a held total spin. Energies are single points at those structures, with a free spin and the program's search for lower electronic states, in r²SCAN, r²SCAN+rVV10 and PBEsol at 570 eV, and in HSE06 and DD-PBE0 at 510 eV. (The cutoffs are smooth, and the program's warnings quote their upper ends, 10% higher.) Another method may prefer another site, spin or path than r²SCAN's. DD-PBE0 is PBE0 with 1/ε∞ of exact exchange, here 0.47. A full shell with a wide gap was tested for a magnetic state only in r²SCAN. There is no spin–orbit coupling, and no thermal or zero-point term. A cell's highest filled and lowest empty Kohn–Sham levels are given where they lie at the guest, shifted for its images, which can put them outside the gap.", "cells": "The film is modelled by 5 periodic cells, with no surface, which were chosen from 12 for a low energy and a wide gap. Each was built from chosen groups, with no dangling bond, by Wooten, Winer and Weaire's bond switching on our own rough springs, at a chosen 1.3 g/cm³, so its chemistry is assumed, and a deposited film has more defects. The learned potential PET-MAD-S 1.6 then relaxed each, with or without a brief anneal, and kept whichever of 70 or more local disturbances lowered it, and r²SCAN+rVV10 relaxed it to zero stress. This record uses 3 of them.", "check_against_measurements": "We found no measured energy of solution or charge level to check these against. Ten ions' bonds in silica, two silicate glasses and As₂Se₃ were a mean of 3.7% from those in X-ray absorption, and mostly too long, which missed our mark of 3%. The measured ions have compensating charges nearby, which these lack, and six are in a glass of another composition.", "known_errors": "Cells scatter by a median 0.14 eV, and in 10 trials another seed's first search moved the stablest energy by a mean of 0.15 eV (each about 6% of a typical one), and at worst by 0.65 eV. In cells four times as large, 9 energies at charge +1 moved by a mean of 0.02 eV (about 1%), 16 at +2 by 0.10 eV (2%), and 10 at higher charges by 0.25 eV (5%), and at worst by 0.53 eV. About a tenth of charged sites have a potential that is centred away from the guest, and can be further off. VASP's r²SCAN, at the same structures, differed from 21 energies of solution by a mean of 0.04 eV (1.5%). A search twice as hard found a site over 0.1 eV lower for 16 of 81 charges, and ended that much higher for 3. Real films have rarer and deeper sites, and other defects, than a few small cells do, and their density may differ.", "film_alone": {"atoms_in_a_cell": {"Si": 22, "C": 22, "O": 33, "H": 66}, "density_g_per_cm3": 1.5, "r²SCAN_permittivity_at_Γ_as_a_median_of_three_cells": {"static": 3.07, "optical": 2.14}, "gap_at_Γ_eV": {"r²SCAN": 6.06, "r²SCAN+rVV10": 5.91, "PBEsol": 5.47, "HSE06": 6.88, "DD-PBE0": 9.55}}, "definitions": "An energy of solution is that of moving one atom from its own crystal (antiferromagnetic bcc Cr, relaxed in each semilocal method on a dense mesh), or from the vacuum, to the lowest site found in a cell. Any electrons go to or from the middle of that method's gap. A real contact sets another Fermi level, and each eV higher adds the charge × 1 eV, so a negative energy needn't mean that the metal dissolves. A charge is the whole cell's, and needn't be the guest's oxidation state. Its images are corrected by Kumagai and Oba's scheme. Charges from 0 to +2 were tried. A learned potential relaxed over 100 starts in a cell, in its voids and its bonds, and at each charge r²SCAN relaxed the lowest few and some others. The guest replaces no atom, so a slow reaction with the film could end lower. A charge has values only if r²SCAN leaves no loose electron, hole or spin in the film in at least half of the cells, though the film's own bonds may take up or give a pair of electrons. A level under 0 or over the gap lies in a band. Two of the film's atoms count as bonded up to 0.33 Å over their covalent radii's sum, unless both are Si, Ge, B or P and they share two or more N, O or C neighbours. A bond is listed as broken or made only if their distance also changes by over 0.5 Å, and a metal's contacts with metals, Si or Ge aren't listed.", "stablest_charge_at_mid-gap": {"r²SCAN": "+1", "r²SCAN+rVV10": "+1", "PBEsol": "+1", "HSE06": "+1", "DD-PBE0": "+1"}, "its_mean_energy_of_solution_eV": {"from_its_crystal": {"r²SCAN": 2.18, "r²SCAN+rVV10": 2.09, "PBEsol": 3.19}, "from_the_free_atom": {"r²SCAN": -1.31, "r²SCAN+rVV10": -1.66, "PBEsol": -1.56, "HSE06": -1.25, "DD-PBE0": -1.57}}, "references'_moments_μB": {"the_free_atom": 6.0, "an_atom_of_its_crystal": {"r²SCAN": 2.4, "r²SCAN+rVV10": 2.4, "PBEsol": 0.0}}, "mean_charge_levels_over_the_valence_edge_eV": {"r²SCAN": {"+2/+1": 1.78, "+1/0": 3.45}, "r²SCAN+rVV10": {"+2/+1": 1.79, "+1/0": 3.46}, "PBEsol": {"+2/+1": 1.6, "+1/0": 3.1}, "HSE06": {"+2/+1": 2.51, "+1/0": 4.19}, "DD-PBE0": {"+2/+1": 4.26, "+1/0": 5.9}}, "methods_agree_on": {"the_stablest_charge": true, "the_sign_from_its_crystal": true, "the_sign_from_the_free_atom": true}, "by_charge": {"0": {"mean_from_its_crystal_eV": {"r²SCAN": 2.6, "r²SCAN+rVV10": 2.59, "PBEsol": 3.56}, "mean_from_the_free_atom_eV": {"r²SCAN": -0.89, "r²SCAN+rVV10": -1.16, "PBEsol": -1.19, "HSE06": -0.5, "DD-PBE0": -0.44}, "r²SCAN_lowest_sites": {"cell 1": {"from_its_crystal_eV": 2.72, "film's_bonds_changed": {"broken": {"C–H": 1}}, "neighbours_Å": "H 1.66, C 2.07, O 2.14, O 2.35", "guest's_Bader_charge_e": 1.12, "cell's_moment_μB": 4.0, "guest's_Hirshfeld_moment_μB": 3.81, "highest_filled_level": {"over_the_film's_valence_edge_eV": 3.04, "share_on_the_guest": 0.86}, "lowest_empty_level": {"over_the_film's_valence_edge_eV": 5.85, "share_on_the_guest": 0.5}, "atoms_within_3.6_Å_of_the_guest_xyz": "H -0.44 -1.48 -0.62; C -1.52 1.06 -0.92; O 1.91 -0.63 0.74; O 0.92 1.45 1.60; H -2.43 0.51 -0.64; H -1.62 2.08 -0.53; H 1.62 1.13 -2.05; Si 2.14 0.41 2.00; H 1.51 -1.66 -2.11; H 2.79 1.27 -0.73; Si 2.70 -1.89 0.01; Si -1.50 1.14 -2.74; C 2.41 1.75 -1.63; H -3.16 -1.18 0.89; Si 0.70 3.10 1.51; O 0.79 3.51 -0.05"}, "cell 2": {"from_its_crystal_eV": 2.69, "film's_bonds_changed": {"broken": {"C–H": 1}}, "neighbours_Å": "H 1.67, C 2.11, O 2.22, O 2.27", "guest's_Bader_charge_e": 1.12, "cell's_moment_μB": 4.0, "guest's_Hirshfeld_moment_μB": 3.82, "highest_filled_level": {"over_the_film's_valence_edge_eV": 2.8, "share_on_the_guest": 0.84}, "lowest_empty_level": {"over_the_film's_valence_edge_eV": 5.59, "share_on_the_guest": 0.52}, "atoms_within_3.6_Å_of_the_guest_xyz": "H 0.11 -0.40 1.61; C -1.92 0.89 0.05; O 0.25 -0.22 -2.19; O 2.13 -0.52 -0.59; H -2.57 0.02 -0.09; H -2.12 1.26 1.06; Si 1.88 -0.51 -2.23; H -0.62 -3.01 -0.31; H 2.03 0.79 2.28; H 1.17 -2.97 0.68; H -2.08 -2.31 -0.99; Si -0.90 0.50 -3.17; Si -2.27 2.14 -1.21; O -1.25 1.93 -2.50; Si 3.40 -0.17 0.47; H -0.58 1.42 3.10; H -2.02 -2.73 0.73; C -1.71 -3.04 -0.27; H 2.59 2.05 1.16; C 2.87 1.12 1.67"}, "cell 3": {"from_its_crystal_eV": 2.4, "film's_bonds_changed": {"broken": {"C–H": 1}}, "neighbours_Å": "H 1.68, C 2.10, O 2.17, O 2.25", "guest's_Bader_charge_e": 1.13, "cell's_moment_μB": 4.0, "guest's_Hirshfeld_moment_μB": 3.83, "highest_filled_level": {"over_the_film's_valence_edge_eV": 2.89, "share_on_the_guest": 0.87}, "lowest_empty_level": {"over_the_film's_valence_edge_eV": 5.88, "share_on_the_guest": 0.44}, "atoms_within_3.6_Å_of_the_guest_xyz": "H 0.19 -1.46 -0.81; C 1.84 0.08 1.00; O -2.04 0.36 -0.63; O -0.78 1.98 0.74; H 1.64 -0.06 2.07; H 2.45 -0.76 0.67; H -1.15 -0.20 2.65; Si -2.27 1.86 0.03; Si 2.65 1.67 0.74; Si -3.10 -0.64 -1.43; Si 0.11 3.16 1.53; O 1.65 2.91 1.19; H -2.34 -2.69 -0.33"}}}, "+1": {"mean_from_its_crystal_eV": {"r²SCAN": 2.18, "r²SCAN+rVV10": 2.09, "PBEsol": 3.19}, "mean_from_the_free_atom_eV": {"r²SCAN": -1.31, "r²SCAN+rVV10": -1.66, "PBEsol": -1.56, "HSE06": -1.25, "DD-PBE0": -1.57}, "r²SCAN_lowest_sites": {"cell 1": {"from_its_crystal_eV": 2.03, "charge_correction_in_that_eV": 0.54, "film's_bonds_changed": "none", "neighbours_Å": "O 2.11, O 2.13, O 2.58", "guest's_Bader_charge_e": 0.92, "cell's_moment_μB": 5.0, "guest's_Hirshfeld_moment_μB": 4.49, "highest_filled_level": {"over_the_film's_valence_edge_eV": 2.56, "share_on_the_guest": 0.81}, "atoms_within_3.6_Å_of_the_guest_xyz": "O -1.36 -0.21 1.59; O 1.81 0.19 -1.11; O -0.91 -1.50 -1.89; O 0.99 0.24 2.59; O 0.18 1.91 -2.12; O -2.19 0.76 -1.81; Si 2.99 -0.54 -0.17; Si -0.58 0.34 2.97; O 2.36 -1.95 0.31; Si -2.41 -0.84 -1.76; Si 1.76 1.59 -2.02; O -2.98 -1.17 -0.27; Si -2.68 -1.19 1.33; O 0.13 -3.22 0.75; O 3.20 0.39 1.14; Si -1.42 2.06 -2.44; Si 1.50 -3.27 -0.13"}, "cell 2": {"from_its_crystal_eV": 2.32, "charge_correction_in_that_eV": 0.53, "film's_bonds_changed": "none", "neighbours_Å": "O 2.06, O 2.07", "guest's_Bader_charge_e": 0.91, "cell's_moment_μB": 5.0, "guest's_Hirshfeld_moment_μB": 4.49, "highest_filled_level": {"over_the_film's_valence_edge_eV": 1.47, "share_on_the_guest": 0.74}, "atoms_within_3.6_Å_of_the_guest_xyz": "O -1.49 1.12 0.88; O 1.47 -0.74 -1.26; H 0.22 -0.91 2.37; H 2.23 0.72 1.12; H -2.10 -1.56 -0.46; O -0.39 0.15 -2.81; Si 1.22 0.24 -2.60; C -2.61 -1.42 0.50; H 1.63 2.27 -1.21; H -2.02 -1.89 1.29; Si -2.96 0.34 0.93; H 0.99 -2.82 1.03; Si -1.20 2.79 0.96; Si 2.23 -2.24 -1.04; H 2.43 -1.85 1.39; O 0.25 2.96 1.62; H -0.56 3.04 -1.41; C 2.03 -2.64 0.75; C -0.29 -0.84 3.35; H -1.27 -0.39 3.20; C 1.83 1.93 -2.23; C 2.72 1.56 1.62"}, "cell 3": {"from_its_crystal_eV": 2.18, "charge_correction_in_that_eV": 0.54, "film's_bonds_changed": "none", "neighbours_Å": "O 2.10, O 2.10, O 2.42, O 2.52", "guest's_Bader_charge_e": 0.89, "cell's_moment_μB": 5.0, "guest's_Hirshfeld_moment_μB": 4.53, "highest_filled_level": {"over_the_film's_valence_edge_eV": 2.16, "share_on_the_guest": 0.77}, "lowest_empty_level": {"over_the_film's_valence_edge_eV": 4.57, "share_on_the_guest": 0.39}, "atoms_within_3.6_Å_of_the_guest_xyz": "O -1.68 -0.70 -1.04; O 1.68 0.22 1.25; O -0.59 0.33 2.32; O 0.09 -2.46 -0.53; H -2.08 1.82 0.46; Si 0.97 0.74 2.67; Si -1.28 -2.28 -1.40; Si 3.02 -0.66 0.77; C -2.63 1.89 -0.48; Si -3.07 0.23 -1.15; H 0.47 0.33 -3.27; O 2.49 -2.16 0.45; H -2.02 2.45 -1.19; H 3.06 0.18 -1.53; Si 1.64 -3.00 -0.65"}}}, "+2": {"mean_from_its_crystal_eV": {"r²SCAN": 3.43, "r²SCAN+rVV10": 3.25, "PBEsol": 4.33}, "mean_from_the_free_atom_eV": {"r²SCAN": -0.06, "r²SCAN+rVV10": -0.49, "PBEsol": -0.42, "HSE06": -0.32, "DD-PBE0": -1.06}, "r²SCAN_lowest_sites": {"cell 1": {"from_its_crystal_eV": 2.91, "charge_correction_in_that_eV": 2.12, "film's_bonds_changed": "none", "neighbours_Å": "O 2.05, O 2.06, O 2.12, O 2.12", "guest's_Bader_charge_e": 1.51, "cell's_moment_μB": 4.0, "guest's_Hirshfeld_moment_μB": 3.7, "highest_filled_level": {"over_the_film's_valence_edge_eV": -1.0, "share_on_the_guest": 0.85}, "lowest_empty_level": {"over_the_film's_valence_edge_eV": 1.31, "share_on_the_guest": 0.77}, "atoms_within_3.6_Å_of_the_guest_xyz": "O 1.70 0.37 -1.08; O -1.51 0.02 1.39; O 0.80 0.71 1.83; O -0.96 -1.05 -1.57; O 2.21 -1.69 0.36; O 0.02 2.08 -1.89; Si -0.63 0.62 2.70; Si 2.96 -0.38 -0.24; O -0.01 -2.93 0.87; O -2.37 1.10 -1.60; Si -2.56 -0.50 -1.65; Si 1.62 1.83 -1.94; Si -2.89 -0.96 1.32; Si 1.35 -3.04 -0.03; Si -0.18 -2.20 -2.57; O -3.26 -0.98 -0.26; O 0.94 -2.87 -1.60; O 3.28 0.61 1.00; Si 2.41 0.93 2.35"}, "cell 2": {"from_its_crystal_eV": 4.03, "charge_correction_in_that_eV": 2.09, "film's_bonds_changed": "none", "neighbours_Å": "O 2.01, O 2.09, O 2.12, O 2.18", "guest's_Bader_charge_e": 1.51, "cell's_moment_μB": 4.0, "guest's_Hirshfeld_moment_μB": 3.68, "highest_filled_level": {"over_the_film's_valence_edge_eV": -1.2, "share_on_the_guest": 0.82}, "lowest_empty_level": {"over_the_film's_valence_edge_eV": 0.76, "share_on_the_guest": 0.77}, "atoms_within_3.6_Å_of_the_guest_xyz": "O -0.34 1.59 -1.18; O 0.89 -1.20 1.47; O 2.10 0.08 -0.28; O -1.49 -0.99 -1.24; H -1.52 0.89 1.55; H -0.12 2.05 1.61; C -1.18 1.92 1.35; Si 2.32 -1.36 0.58; Si -1.52 2.49 -0.37; O 0.12 -0.06 -3.09; Si 0.41 1.49 -2.69; Si -1.18 -1.03 -2.91; Si -2.72 -1.85 -0.47; O -3.13 -0.89 0.78; Si 3.06 0.94 -1.40; O 1.99 1.63 -2.39; Si 0.43 -1.71 3.04; H 1.18 -3.30 -0.37; C 2.14 -2.81 -0.53"}, "cell 3": {"from_its_crystal_eV": 3.35, "charge_correction_in_that_eV": 2.12, "film's_bonds_changed": "none", "neighbours_Å": "O 2.02, O 2.03, O 2.03, O 2.06", "guest's_Bader_charge_e": 1.48, "cell's_moment_μB": 4.0, "guest's_Hirshfeld_moment_μB": 3.72, "highest_filled_level": {"over_the_film's_valence_edge_eV": -1.47, "share_on_the_guest": 0.8}, "lowest_empty_level": {"over_the_film's_valence_edge_eV": 1.18, "share_on_the_guest": 0.75}, "atoms_within_3.6_Å_of_the_guest_xyz": "O 0.50 -1.58 -1.16; O 1.77 0.62 0.77; O -0.42 1.17 1.60; O -1.53 -0.26 -1.35; Si -0.93 -1.66 -2.05; Si 1.16 1.56 2.03; H -1.66 2.46 -0.07; O -2.78 0.23 1.44; O 2.87 -1.56 -0.13; Si 3.26 -0.03 0.25; Si -1.89 1.12 2.46; Si -2.78 0.86 -1.63; Si 2.04 -2.31 -1.31; C -2.14 2.49 -1.05; H -1.26 -2.37 2.26"}}}}, "doubts": ["The cells are too small for a higher charge, which may be stabler."], "run_times": ["the guest's starting places, by geometry alone, 3 runs: 14 to 22 s each on 4 vCPUs (AMD EPYC 9755).", "relaxations with a learned potential, and not DFT, 18 runs (144 atoms): 7 to 46 s each on one shared H100.", "relaxations at each charge, in r²SCAN at the searches' cutoff, in our DFT code, 3 runs (144 atoms): 171 to 207 s each on one H100.", "single points in r²SCAN, then r²SCAN+rVV10, then PBEsol, with the search for lower states, in our DFT code, 12 runs (143 to 144 atoms): 48 to 410 s each on 8 vCPUs (AMD EPYC, AMD EPYC 9755, Intel Xeon).", "single points in HSE06, then DD-PBE0, with the search for lower states, in our DFT code, 3 runs (143 atoms): 13 to 17 s each on one H200.", "single points in HSE06, then DD-PBE0, with the search for lower states, in our DFT code, 9 runs (144 atoms): 28 to 44 s each on one H100.", "relaxations of the film with the guest taken out, in r²SCAN at the searches' cutoff, in our DFT code, 3 runs (143 atoms): 219 to 409 s each on 4 vCPUs (AMD EPYC 9755).", "relaxations at each charge, in r²SCAN at the searches' cutoff, in our DFT code (144 atoms): 829 s on 4 vCPUs (AMD EPYC 9755).", "single points in r²SCAN, with the search for lower states, in our DFT code (143 atoms): 84 s on 8 vCPUs (AMD EPYC 9755).", "the free atom in r²SCAN, in our DFT code (1 atoms): 26 s on 8 vCPUs (AMD EPYC).", "the free atom in r²SCAN+rVV10, in our DFT code (1 atoms): 35 s on 8 vCPUs (AMD EPYC).", "the free atom in PBEsol, in our DFT code (1 atoms): 19 s on 8 vCPUs (AMD EPYC).", "the free atom in HSE06, in our DFT code (1 atoms): 29 s on 8 vCPUs (AMD EPYC).", "the free atom in DD-PBE0, in our DFT code (1 atoms): 70 s on 8 vCPUs (AMD EPYC).", "the guest's own crystal, relaxed in r²SCAN, in our DFT code (2 atoms): 11 s on 8 vCPUs (AMD EPYC).", "the guest's own crystal, relaxed in r²SCAN+rVV10, in our DFT code (2 atoms): 11 s on 8 vCPUs (AMD EPYC).", "the guest's own crystal, relaxed in PBEsol, in our DFT code (2 atoms): 16 s on 8 vCPUs (AMD EPYC)."]}